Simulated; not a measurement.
{"material": "I4₁/amd TiO₂(112) on Fm-3m Ir(100)", "what": "A dielectric film's permittivity, and the inverse capacitance of its ideal interface, calculated in r²SCAN+rVV10", "check_against_measurements": "The interface capacitance from this method failed its check against measurements, so it is only an ideal, abrupt interface's and shouldn't be taken for a real device's. On six measured capacitors it did worse than guessing, being about 60 m²/F too low for two of amorphous Al₂O₃, for which sapphire stood in, and from 7 too low to 9 too high for the others. The permittivities were far better than guessing, but also missed the bars that were set beforehand: the static one through a few crystals with soft modes, and the electronic one narrowly.", "cell": {"method": "Both lattices are from r²SCAN+rVV10 in VASP, and the electrode is strained to fit the film. This is the pair's smallest fit, whose faces needn't be those that would grow. The learned potential PET-MAD, with D3's dispersion, relaxed 32 placings and chose the endings and how the two lie. r²SCAN+rVV10 in our DFT code then relaxed the stack to 0.01 eV/Å, within any symmetry that it nearly had, and with the electrode's last 3 Å held where that potential left it. The DFT runs have no spin. It wasn't searched for unstable modes, and nothing tests whether the two would react.", "film": {"bulk_lattice_lengths_A": [3.785, 3.785, 9.516], "atoms": 60, "thickness_between_outer_atoms_A": 22.5, "plane_at_the_interface_before_relaxing": "2 O"}, "electrode": {"bulk_lattice_lengths_A": [3.833, 3.833, 3.833], "atoms": 20, "thickness_between_outer_atoms_A": 7.6, "plane_at_the_interface_before_relaxing": "4 Ir", "strain_in_the_plane": "+0.7% and −1.2%"}, "shortest_distance_across": "2.04 Å, from the electrode's Ir to the film's O"}, "with_frozen_ions": {"method": "r²SCAN+rVV10, with electrons and then holes drawn in by a charged sheet over the film. The ions are frozen.", "program": "our DFT code", "no_value": "The gate changed the filling of the film's own levels by more than our limit, which is 2% of the added carriers, with both electrons and holes. That says nothing of a real stack's leakage, since this functional's gaps are too narrow and the levels may belong to the film's cut faces."}, "bulk_crystal": {"method": "The dielectric response of the film's bulk crystal in r²SCAN+rVV10, along the film's normal, at 0 K and in a fixed cell", "program": "our DFT code", "known_error": "Against measurements, the electronic value was 5% too high on average (41 crystals). The static one was a median of 5% off (43), but up to 60% too high where a mode is soft, and over three times too high in rutile.", "pressure_at_this_lattice_GPa": -1.0, "static_permittivity": 50.9, "electronic_permittivity": 6.07}, "structure": {"about": "As relaxed above. The first 60 atoms are the film's.", "cell_in_the_plane_A": [[5.353, 0.0], [0.0, 5.459]], "symbols": "O O Ti Ti O O O O Ti Ti O O O O Ti Ti O O O O Ti Ti O O O O Ti Ti O O O O Ti Ti O O O O Ti Ti O O O O Ti Ti O O O O Ti Ti O O O O Ti Ti O O Ir Ir Ir Ir Ir Ir Ir Ir Ir Ir Ir Ir Ir Ir Ir Ir Ir Ir Ir Ir", "positions_A": "4.11 2.01 37.67; 5.26 4.74 37.67; 4.22 3.53 36.69; 5.15 0.80 36.69; 0.03 2.69 35.66; 3.98 -0.04 35.66; 1.36 0.61 35.46; 2.65 3.34 35.46; 1.42 2.28 34.41; 2.59 5.01 34.41; 2.69 1.28 33.45; 1.33 4.01 33.45; 3.99 4.66 33.06; 0.03 1.93 33.06; 4.06 0.91 32.10; 5.31 3.64 32.10; 5.36 5.38 31.13; 4.01 2.65 31.13; 1.33 3.34 30.75; 2.68 0.61 30.75; 1.36 5.06 29.78; 2.66 2.33 29.78; 2.68 4.07 28.81; 1.33 1.34 28.81; 4.01 2.03 28.42; 5.36 4.76 28.42; 4.02 3.75 27.46; 5.34 1.02 27.46; 5.35 2.75 26.48; 4.01 0.02 26.48; 1.34 0.72 26.10; 2.68 3.45 26.10; 1.34 2.45 25.13; 2.67 5.18 25.13; 2.68 1.45 24.16; 1.33 4.18 24.16; 4.01 4.87 23.77; 5.36 2.14 23.77; 4.02 1.14 22.81; 5.35 3.87 22.81; 5.35 0.14 21.83; 4.02 2.87 21.83; 1.34 3.56 21.45; 2.67 0.84 21.45; 1.35 5.30 20.49; 2.66 2.57 20.49; 2.69 4.29 19.52; 1.32 1.56 19.52; 3.99 2.23 19.12; 0.02 4.96 19.12; 4.05 4.00 18.16; 5.32 1.27 18.16; 5.26 2.93 17.14; 4.10 0.20 17.14; 1.39 1.03 16.83; 2.63 3.76 16.83; 1.39 2.75 15.89; 2.62 0.02 15.89; 3.25 1.71 15.13; 0.77 4.44 15.13; 2.01 4.44 6.00; 3.35 3.08 7.83; 2.01 4.44 9.79; 3.36 3.10 11.71; 2.10 4.45 13.58; 4.68 4.44 6.00; 0.67 3.08 7.83; 4.68 4.44 9.77; 0.65 3.05 11.71; 4.65 4.47 13.62; 2.01 1.71 6.00; 3.35 0.35 7.83; 2.01 1.71 9.79; 3.36 0.32 11.71; 1.92 1.72 13.58; 4.68 1.71 6.00; 0.67 0.35 7.83; 4.69 1.71 9.77; 0.65 0.37 11.71; 4.72 1.74 13.62"}, "run_times": ["structure search with the learned potential PET-MAD and D3 (80 atoms): 190 s on 16 vCPUs (AMD EPYC).", "r²SCAN+rVV10 relaxation of the stack in our DFT code (80 atoms): 327 s on 16 vCPUs (AMD EPYC).", "r²SCAN+rVV10 gating of the stack with frozen ions in our DFT code, 2 runs (80 atoms): 318 to 351 s each on 16 vCPUs (AMD EPYC).", "r²SCAN+rVV10 dielectric response of the bulk crystal in our DFT code (6 atoms): 31 s on 16 vCPUs (AMD EPYC)."]}